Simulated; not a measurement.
{"formula": "SrCa4Te5", "space_group": "I4/mmm", "property": "large polarons", "method": {"name": "r²SCAN+rVV10, by Fröhlich's model and Feynman's solution of it, from the band masses, the Born charges and the vibrations at Γ, with the response to a field in r²SCAN", "program": "dft", "known_error": "In our tests on six simple semiconductors and halides, the electrons' coupling lay within 20% of the value that follows from measurements in five (listed by Devreese, arXiv:cond-mat/0004497) and was half of it in CuCl (whose measured phonon we took from memory), and holes, edges of d or f bands and compounds of Pb, Bi or Po weren't tested."}, "notes": ["Spin–orbit coupling is left out. Where an edge is made of the levels of Te, other than s levels, it can change that carrier's mass severalfold, and the other values change with the mass.", "Masses are in electron masses, at the polar phonons' energy from each band edge, and α is the Fröhlich coupling. The model leaves out short-range forces, which can trap a carrier whatever its α.", "Here k is in the reciprocal vectors of the cell that is given.", "The remaining notes are on the crystal's structure and ground state.", "The gap in r²SCAN+rVV10 is typically 20 to 30% too narrow, by our tests.", "With spin–orbit coupling a gap in r²SCAN+rVV10 is usually too narrow, so it needn't be nearer the real one than the gap without."], "structure": {"cell": {"a": 4.542, "c": 32.041}, "sites": [["Sr", "2a", 0, 0, 0], ["Ca", "4e", 0, 0, 0.2011], ["Ca", "4e", 0, 0, 0.3987], ["Te", "2b", 0, 0, 0.5], ["Te", "4e", 0, 0, 0.1026], ["Te", "4e", 0, 0, 0.2997]], "relaxed_in": "r²SCAN+rVV10", "starting_structure": "a calculated one from the Alexandria database"}, "values": {"electron_frohlich_coupling": null, "electron_polaron_binding_meV": null, "electron_polaron_mass_m_e": null, "hole_frohlich_coupling": 1.33, "hole_polaron_binding_meV": 35, "hole_polaron_mass_m_e": 0.75, "mean_longitudinal_polar_phonon_meV": 26}, "ground_state": {"method": "r²SCAN+rVV10", "program": "dft", "energy_above_hull_meV_per_atom": 11, "magnetic_order": "none"}, "notes_on_the_results": {"notes": ["ε∞ is 5.81 and ε₀ is 11.3, and 1/ε∞ − 1/ε₀, as a mean over directions, is 0.0836. The longitudinal polar modes that screen most lie at about 25 meV.", "Electrons, at the zone-boundary point k = (0, 0, 1): the conductivity mass is 0.36, and α uses ⟨√m⟩² = 0.40. Summed over the polar modes, α is 1.22, and with a mean phonon of 26 meV the length √(ħ/2mω) is 19.1 Å. The polaron is bound by 32.1 meV, and its mass is 0.46. With the band's anisotropy, the coupling adds to the polaron's mass, to first order, as α = 1.42 would in a round band. By direction and band, the masses run from about 0.26 to 1.5 or more, so one mass stands for them only roughly. None of these numbers for the electrons counts as a value, since in r²SCAN+rVV10 another valley at a point near k = (0.5, 0.5, 0), or a flat stretch of the band, lies within 0.05 eV of their edge, and the model leaves that out.", "Holes, at Γ: the conductivity mass is 0.59, and α uses ⟨√m⟩² = 0.48, over 3 bands. Summed over the polar modes, α is 1.33, and with a mean phonon of 26 meV the length √(ħ/2mω) is 17.5 Å. The polaron is bound by 35.0 meV, and its mass is 0.75. By direction and band, the masses run from about 0.17 to 0.79 or more, so one mass stands for them only roughly.", "Each band within 0.12 eV of an edge is calculated out to 0.4 Å⁻¹ from it, and interpolated smoothly between the calculated directions. The conductivity mass is from the carriers' mean squared speed in those bands, by Boltzmann's weights. Their kT is set to two fifths of the phonons' energy, so that a parabolic band's current would be carried at that energy.", "For the coupling and the range of masses, a band is taken as a parabola in each direction, which understates α and the polaron's mass where it flattens further out. Where it doesn't reach the phonons' energy, the parabola is fitted where it comes nearest to that, and is rough. In the coupling, a split-off band counts by its Boltzmann factor at 300 K, or is left out if it's over 0.04 eV away and flat in some direction. A polaron's mass is the conductivity mass times the factor that Feynman's whole solution gives for the ellipsoid that best fits its band."]}, "run_times": {"this_property": ["r²SCAN+rVV10 finite-difference Γ-point phonons with their ground state (10 atoms, 49 k-points): 36 s on 16 vCPUs (AMD EPYC).", "r²SCAN DFPT permittivity and Born charges with their ground state (10 atoms, 49 k-points, further k-points of its own for the field's response): 31 s on 16 vCPUs (AMD EPYC).", "r²SCAN+rVV10 single point with band energies, 2 runs (10 atoms, 25 k-points, bands at 49 k-points): 7 to 9 s each on 16 vCPUs.", "r²SCAN+rVV10 single point with band energies, 2 runs (10 atoms, 25 k-points, bands at 14 k-points): 9 s each on 4 vCPUs.", "Together these used 23 vCPU-minutes."]}}